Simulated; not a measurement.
{"series": "Films of NbS (space group P-6m2) with diffuse faces", "what_changes": "the face and the current's direction", "about": "These values are gathered from the members' own records, and the series may have further members that aren't given here. A pair of members is compared in the methods that have both. The methods disagree on it if two put it in opposite orders, each by more than any stated margin, and it's otherwise too close to tell if one is within that margin. Signs are counted likewise. A percentage is null where the mean size is within the margin. Agreement between methods doesn't show that they're right.", "quantities": [{"quantity": "the resistivity at 10 nm and 295 K, in µΩ cm", "methods_and_checks": ["Plane-wave PAW DFT, on perfect crystals, each at its functional's own 0 K lattice. Each film or square line is a flawless single crystal at 295 K, with the bulk's bands, and with walls that are assumed to scatter every electron diffusely. Grain boundaries, liners, surface states and confinement are left out, so the narrowest widths only show that model's limit. It's solved in the relaxation-time approximation, in which each state takes the transport time of the nearest patch of the Fermi surface in the bulk's full Boltzmann solution for scattering by phonons. A mean is over 192 evenly spread orientations, as for long grains in series. This model passed its lab check on elemental metals' films. With diffuse faces the main method differed from 16 measured rises in resistivity of thin single-crystal films, of 6 elemental metals and nearly all from one laboratory, by 39% on average (12 too low), where our limit for passing is 50%, and gave about half of the one magnet's. It differed from 12 less certain values by a factor of 1.5 on average. An earlier study of this model missed a stricter limit on more films. Lines are unchecked. No compound has a firm check. The indices count a conventional cell whose a, b and c are 3.30, 3.30 and 3.31 Å."], "members": [{"member": "(0001), with the current along [11-20]", "r²SCAN": 28.7, "PBEsol": 25.2, "RPBE": 30.5, "r²SCAN with spin–orbit coupling": 28.8}, {"member": "(0001), with the current at right angles to [11-20]", "r²SCAN": 28.7, "PBEsol": 25.2, "RPBE": 30.5, "r²SCAN with spin–orbit coupling": 28.8}, {"member": "(10-10), with the current along [-12-10]", "r²SCAN": 27.3, "PBEsol": 23.8, "RPBE": 29.2, "r²SCAN with spin–orbit coupling": 27.4}, {"member": "(10-10), with the current at right angles to [-12-10]", "r²SCAN": 15.2, "PBEsol": 13.4, "RPBE": 16.3, "r²SCAN with spin–orbit coupling": 15.2}, {"member": "(11-20), with the current along [0001]", "r²SCAN": 15.2, "PBEsol": 13.4, "RPBE": 16.3, "r²SCAN with spin–orbit coupling": 15.2}, {"member": "(11-20), with the current at right angles to [0001]", "r²SCAN": 27.3, "PBEsol": 23.9, "RPBE": 29.2, "r²SCAN with spin–orbit coupling": 27.5}, {"member": "(10-11), with the current along [-12-10]", "r²SCAN": 28.0, "PBEsol": 24.5, "RPBE": 29.9, "r²SCAN with spin–orbit coupling": 28.2}, {"member": "(10-11), with the current at right angles to [-12-10]", "r²SCAN": 21.1, "PBEsol": 18.5, "RPBE": 22.5, "r²SCAN with spin–orbit coupling": 21.2}], "agreement": {"margin": 0.2, "all methods": {"on_each_member's_sign": {"agree": 8, "disagree": 0}, "on_each_pair's_order": {"agree": 25, "disagree": 0, "too_close_to_tell": 3}}, "PBEsol against r²SCAN": {"on_each_member's_sign": {"agree": 8, "disagree": 0}, "on_each_pair's_order": {"agree": 25, "disagree": 0, "too_close_to_tell": 3}, "mean_difference": -2.95, "mean_absolute_difference_as_percent_of_the_mean_size": 12.3, "mean_absolute_difference_in_changes_between_members_as_percent_of_their_mean_size": 12.7}, "RPBE against r²SCAN": {"on_each_member's_sign": {"agree": 8, "disagree": 0}, "on_each_pair's_order": {"agree": 25, "disagree": 0, "too_close_to_tell": 3}, "mean_difference": 1.61, "mean_absolute_difference_as_percent_of_the_mean_size": 6.7, "mean_absolute_difference_in_changes_between_members_as_percent_of_their_mean_size": 6.1}, "r²SCAN with spin–orbit coupling against r²SCAN": {"on_each_member's_sign": {"agree": 8, "disagree": 0}, "on_each_pair's_order": {"agree": 25, "disagree": 0, "too_close_to_tell": 3}, "mean_difference": 0.1, "mean_absolute_difference_as_percent_of_the_mean_size": 0.4, "mean_absolute_difference_in_changes_between_members_as_percent_of_their_mean_size": 1.3}}}]}